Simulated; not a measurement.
{"formula": "AgRhF5", "space_group": "C2/c", "property": "effective masses", "method": {"name": "r²SCAN without spin–orbit coupling or phonons, as the bare bands' conductivity masses, averaged over each edge's carriers at 300 K", "program": "The DFT code and BoltzTraP2 26.3.1", "known_error": "We have no test on magnets, whose masses depend strongly on the functional."}, "notes": ["A carrier's mass is the harmonic mean over directions.", "The distance to the next band is the least at one k-point, among the states within 0.1 eV of the edge.", "A density-of-states mass is that of one band with both spins which would hold as many carriers.", "The moments are held in their order, which a real crystal may have lost at 300 K. Another order, even of nearly the same energy, can halve or double a heavy mass.", "Coordinates of k are in the reciprocal axes of the conventional cell.", "The remaining notes are on the crystal's structure and ground state.", "r²SCAN can choose the wrong magnetic order, or give one to a crystal that really has none."], "caution": "Some of these results are doubtful; see the notes after them.", "structure": {"cell": {"a": 8.674, "b": 6.708, "c": 7.483, "beta": 112.02}, "sites": [["Ag", "4e", 0, 0.4733, 0.25], ["Rh", "4a", 0, 0, 0], ["F", "4e", 0, 0.0986, 0.25], ["F", "8f", 0.0654, 0.2689, 0.979], ["F", "8f", 0.2249, 0.0834, 0.6255]], "relaxed_in": "r²SCAN", "starting_structure": "a calculated one from the Alexandria database"}, "values": {"electron_mass_mₑ": 2.8, "electron_masses_by_direction_mₑ": {"at 12° from the normal to the bc plane": 1.6, "along b": 3.0, "at 12° from c": 10}, "electron_density_of_states_mass_mₑ": 3.6, "effective_density_of_conduction_states_at_300_K_per_cm3": 1.7e+20, "conduction_bottom_at": "near k = (0.73, 0, 0.08)", "distance_to_the_next_conduction_band_of_its_spin_eV": 0.0, "distance_to_the_conduction_bottom_of_the_other_spin_eV": 0.81, "hole_mass_mₑ": 1.3, "hole_masses_by_direction_mₑ": {"at 4° from the normal to the bc plane": 0.51, "along b": 4.3, "at 4° from c": 7.0}, "hole_density_of_states_mass_mₑ": 3.4, "effective_density_of_valence_states_at_300_K_per_cm3": 1.6e+20, "valence_top_at": "near k = (0.18, 0.49, −0.36)", "distance_to_the_next_valence_band_of_its_spin_eV": 0.14, "distance_to_the_valence_top_of_the_other_spin_eV": 0.28}, "ground_state": {"method": "r²SCAN", "program": "dft", "energy_above_hull_meV_per_atom": 15, "magnetic_order": "ferromagnetic", "kind_of_order_is_decided_in_this_method": false}, "notes_on_the_results": {"notes": ["HSE06 puts the conduction bottom at zone-boundary point k = (1, 0, 0), so the electrons' masses may differ from these.", "HSE06 puts the valence top at zone-boundary point k = (1, 0, 0), so the holes' masses may differ from these.", "The gap of these bands, 0.12 eV, is well under HSE06's, 0.98, so their edges may be other states than the real ones, or have other shapes.", "The remaining notes are on the crystal's structure and ground state.", "Another structure of this formula, one built by analogy with a form of AgCoF₅, in space group C2/c too but with its atoms arranged differently, lies 8 meV per atom below the crystal.", "The magnetic order is undecided, since the lowest states are too close to rank with confidence.", "The gap depends on the order: in r²SCAN and on the same k-points, another state, with opposed spins and no net moment, has a gap that is 0.17 eV wider.", "Without a U, the gap in r²SCAN of a compound with moments on an open d shell can be several times too narrow.", "The ground state leaves out spin–orbit coupling, which is strong on Rh, and can change or remove the moments, and with them the order and any gap."]}, "run_times": {"this_property": ["r²SCAN single point with band energies, 6 runs (14 atoms, 192 k-points, spin-polarised): from 10 s (bands at 2 k-points) to 36 s (bands at 294 k-points) on 16 vCPUs (AMD EPYC), summing to 2.6 min.", "BoltzTraP2, band interpolation and Boltzmann transport (14 atoms, 11 bands, 585 irreducible k-points): 14 s on 4 vCPUs (AMD EPYC).", "Together these used 43 vCPU-minutes."]}}